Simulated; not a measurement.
{"formula": "PbS", "space_group": "Fm-3m", "property": "the gap in a hybrid made for molecules, with unscreened exchange at long range", "method": {"name": "a long-range corrected hybrid, starting from the crystal as relaxed in r²SCAN+rVV10", "program": "dft", "settings": {"hybrid": "LC-wPBE"}, "run_in": "LC-ωPBE", "as_run": ["The DFT code calculated the crystal as relaxed in r²SCAN+rVV10, with no atom moved, in LC-ωPBE, which has no exact exchange at short range and 100% at long range, on PBE."], "in_general": "CAM-B3LYP (Yanai et al., 2004) and LC-ωPBE (Vydrov and Scuseria, 2006) lack a crystal's screening. Spin–orbit coupling and zero-point motion are left out. Allowing for those, in our tests CAM-B3LYP's gaps were 1 to 3 eV too wide in semiconductors and main-group oxides, and LC-ωPBE's 4 to 5, reaching 5 and 7 with partly filled d shells. CAM-B3LYP was within about 1 eV in alkali halides and alkaline-earth fluorides. The DFT code gives the levels and the moments. Our own scripts find the band edges, taking levels between the k-mesh's points from a like hybrid of shorter range.", "caveats": ["Spin–orbit coupling, which is left out, may narrow this gap. In our tests on 186 insulators with lead, pooled over methods from PBE and r²SCAN to hybrids and G₀W₀, it took 0.3 eV off the gap in the median, and up to 1.4."]}, "notes": ["The DFT code calculated the crystal as relaxed in r²SCAN+rVV10, with no atom moved, in LC-ωPBE, which has no exact exchange at short range and 100% at long range, on PBE."], "values": {"band_gap_by_LC-ωPBE_in_eV": 4.66}, "structure": {"cell": {"a": 5.941}, "sites": [["Pb", "4a", 0, 0, 0], ["S", "4b", 0.5, 0.5, 0.5]], "relaxed_in": "r²SCAN+rVV10", "starting_structure": "a measured one from the Crystallography Open Database"}, "notes_on_the_results": {"notes": ["Band gap (LC-ωPBE): 4.66 eV, direct, at L. Spin–orbit coupling, which is left out, may narrow this gap. In our tests on 186 insulators with lead, pooled over methods from PBE and r²SCAN to hybrids and G₀W₀, it took 0.3 eV off the gap in the median, and up to 1.4. r²SCAN+rVV10's own gap is 0.59 eV, and direct."]}, "run_times": {"this_calculation": ["LC-ωPBE single point (2 atoms, 7×7×7 k-mesh): 10 s on 16 vCPUs (Intel Xeon).", "The DFT code, double-range-separated hybrid single point with band energies (2 atoms, 7×7×7 k-mesh, bands at 1 k-point): 9 s on 16 vCPUs (Intel Xeon).", "Together these used 5.1 vCPU-minutes."]}}